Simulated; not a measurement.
{"formula": "CsNpSbO6", "space_group": "Imma", "property": "band gap", "method": {"name": "HSE06, without phonons or spin–orbit coupling", "program": "dft", "known_error": "We have no test on such magnets, and in our tests on four magnetic dioxides of actinides HSE06 missed the measured gap by 0.3 eV on average."}, "notes": ["Spin–orbit coupling, which is left out, splits a partly filled f shell, and may change this gap markedly.", "Coordinates of k are in the reciprocal axes of the conventional cell.", "The remaining notes are on the crystal's structure and ground state.", "A partly filled 5f shell has several states in r²SCAN, and a calculation can end in one that is up to 0.1 eV per atom above the lowest, with another gap and another ranking of the magnetic orders.", "The ground state's moments on neptunium are the spins alone, without the orbital moments that spin–orbit coupling brings. The real moments on neptunium, and their order, may be quite different, or they may vanish.", "r²SCAN puts the filled 5f levels of neptunium too high and the empty ones too low, so the real gap may be much wider than r²SCAN's, as it was by 1.5 to 2 eV in our tests of three dioxides.", "r²SCAN can choose the wrong magnetic order, or give one to a crystal that really has none."], "values": {"band_gap_eV": 2.93, "gap_type": "direct", "valence_top_at": "zone-boundary point k = (0, 0, 1)", "conduction_bottom_at": "zone-boundary point k = (0, 0, 1)", "least_direct_gap_eV": 2.93, "band_gap_with_spin_orbit_eV": null}, "structure": {"cell": {"a": 7.309, "b": 7.825, "c": 10.727}, "sites": [["Cs", "4e", 0, 0.25, 0.6146], ["Np", "4a", 0, 0, 0], ["Sb", "4c", 0.25, 0.25, 0.25], ["O", "4e", 0, 0.25, 0.3159], ["O", "4e", 0, 0.25, 0.9307], ["O", "16j", 0.196, 0.0683, 0.1254]], "relaxed_in": "r²SCAN", "starting_structure": "a calculated one from the Alexandria database"}, "ground_state": {"method": "r²SCAN", "program": "dft", "energy_above_hull_meV_per_atom": 0, "band_gap_eV": 1.69, "band_gap_with_spin_orbit_eV": 1.53, "magnetic_order": "antiferromagnetic"}, "notes_on_the_results": {"notes": ["HSE06 with spin–orbit coupling isn't set up here for magnets. The change that the coupling makes in r²SCAN would leave a gap of 2.77 eV, but what it does to this partly filled shell there needn't hold in HSE06."]}, "run_times": {"this_property": ["HSE06 single point with band energies, 2 runs (18 atoms, 3×3×3 k-mesh, spin-polarised): 4.7 min (bands at 6 k-points) and 5.1 min (bands at 5 k-points) on 16 vCPUs (AMD EPYC).", "PBEsol+U single point, 2 runs (18 atoms, 2×2×2 k-mesh, spin-polarised): 10 to 13 s each on 4 vCPUs (Intel Xeon).", "PBEsol+U search for the lowest filling of the orbitals (18 atoms, 2×2×2 k-mesh, spin-polarised, light settings): 10 s on 4 vCPUs (Intel Xeon).", "Together these used 2.7 vCPU-hours."]}}